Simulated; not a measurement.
{"formula": "Cu2CdSiSe4", "space_group": "I-42m", "property": "electronic permittivity and Born charges", "method": {"name": "HSE06 perturbation theory, with the ions held, on the structure from r²SCAN", "program": "dft", "known_error": "In our tests of HSE06 on 19 crystals without moments, the electronic permittivity was typically 2% from the measured one, and at worst 35% too low."}, "notes": ["Those differ slightly, which adds to the error of any difference between the runs, and can by itself fail a check.", "The indices and the reflectance, at normal incidence, hold well below the gap and above the vibrations, and the polarisability is by Clausius and Mossotti's relation. A single permittivity is a mean over directions, and the single index and the reflectance follow from the mean electronic permittivity. The principal indices are listed lowest first, and the birefringence is their spread.", "Tensors have x along a and y in the plane of a and b, and a Born tensor is that of the atom at its site's listed position, with a row for each direction of the field.", "The structure's stability wasn't tested in HSE06.", "The remaining notes are on the crystal's structure and ground state.", "r²SCAN puts Cu's and Ag's filled d levels too high, so such a compound's gap is typically 0.6 to 1.1 eV too narrow, and can close."], "caution": "Some of these results are doubtful; see the notes after them.", "structure": {"cell": {"a": 5.733, "c": 10.897}, "sites": [["Cu", "4d", 0, 0.5, 0.25], ["Cd", "2a", 0, 0, 0], ["Si", "2b", 0, 0, 0.5], ["Se", "8i", 0.2229, 0.2229, 0.3687]], "relaxed_in": "r²SCAN", "starting_structure": "a calculated one from the Alexandria database"}, "values": {"electronic_permittivity": 7.21, "refractive_index": 2.69, "principal_refractive_indices": [2.682, 2.682, 2.692], "birefringence": 0.01, "reflectance_below_the_gap": 0.209, "electronic_polarisability_Å3_per_formula_unit": 28.8, "electronic_permittivity_tensor": [[7.19, 0, 0], [0, 7.19, 0], [0, 0, 7.24]], "born_charges_e": [{"site": "Cu", "mean": 0.89, "tensor": [[0.88, -0.1, 0], [0.1, 0.88, 0], [0, 0, 0.89]]}, {"site": "Cd", "mean": 2.39, "tensor": [[2.67, 0, 0], [0, 2.67, 0], [0, 0, 1.82]]}, {"site": "Si", "mean": 2.64, "tensor": [[2.59, 0, 0], [0, 2.59, 0], [0, 0, 2.74]]}, {"site": "Se", "mean": -1.7, "tensor": [[-1.76, -0.63, 0.16], [-0.63, -1.76, 0.16], [0.16, 0.16, -1.59]]}]}, "ground_state": {"method": "r²SCAN", "program": "dft", "energy_above_hull_meV_per_atom": 0, "magnetic_order": "none"}, "notes_on_the_results": {"notes": ["The field's first k-mesh was too coarse, so HSE06's response is from a finer one.", "Where the gap without exact exchange is narrow or closed, as it is here, HSE06's electronic permittivity can be far off."]}, "run_times": {"this_property": ["HSE06 single point (8 atoms, 75 k-points): 28 s on 16 vCPUs (AMD EPYC).", "HSE06 DFPT permittivity and Born charges with their ground state, 2 runs (8 atoms): 12 min (75 k-points) and 23 min (6×6×6 k-mesh, 12×12×12 k-mesh for the field's response in a reduced basis, 3×3×3 k-mesh for the exact exchange in that response) on 32 vCPUs (AMD EPYC).", "r²SCAN DFPT permittivity and Born charges with their ground state (8 atoms, 75 k-points): 2.3 min on 4 vCPUs (AMD EPYC).", "r²SCAN DFPT permittivity and Born charges with their ground state (8 atoms, 200 k-points, further k-points of its own for the field's response): 35 s on 16 vCPUs (AMD EPYC).", "Together these used 19 vCPU-hours."]}}